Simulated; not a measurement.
{"formula": "MoTe2", "space_group": "R3m", "property": "point defect", "of": {"defect": "F on Te's site", "site": ["Te", "3a", 0, 0, 0.2494]}, "method": {"name": "HSE06 supercell at one k-point, with the atoms held where r²SCAN+rVV10 left them after a search in PBEsol, and corrected for its size", "program": "VASP 6.6.1, with our DFT code for the band gap and the permittivities, and pydefect 0.10.1 for the correction", "known_error": "Twenty donors' levels were 0.13 eV from measured ones on average, but the eight deeper than 0.1 eV were 0.3 off and the worst 1.2."}, "notes": ["Only the nearest neighbours are listed, so longer bonds may be left out.", "The remaining notes are on the crystal's structure and ground state.", "Without spin–orbit coupling, a narrow gap in r²SCAN+rVV10 of a compound of Sb, Te, Hg or Tl can be too wide as well as too narrow."], "caution": "Some of these results are doubtful; see the notes after them.", "values": {"host_band_gap_eV": 1.25, "stable_charges": [1, 0], "transition_levels": [{"charges": "+1/0", "above_valence_band_eV": 0.61, "below_conduction_band_eV": 0.64}]}, "structure": {"cell": {"a": 3.546, "c": 21.336}, "sites": [["Mo", "3a", 0, 0, 0], ["Te", "3a", 0, 0, 0.2494], ["Te", "3a", 0, 0, 0.4174]], "relaxed_in": "r²SCAN+rVV10", "starting_structure": "a calculated one from the Alexandria database"}, "ground_state": {"method": "r²SCAN+rVV10", "program": "our DFT code", "energy_above_hull_meV_per_atom": 0, "magnetic_order": "none"}, "notes_on_the_results": {"notes": ["Charges from +1 to −1 were calculated, in a supercell of 48 atoms whose images lie 10.8 Å apart. There, at one mean-value k-point, away from Γ, VASP relaxed ten defect structures with PBEsol, and then, with r²SCAN+rVV10, the best at each charge that the defect held. A relaxation stops, often at its first step in the second functional, once it is predicted to gain under 4 meV more in the first or 8 meV in the second, and that gain is counted. One that runs out of steps may have up to 50 meV left. The size correction (after Kumagai and Oba) uses a static permittivity of 9 to 20 by axis. Of two sites it is on the one that is lowest at a charge of +1, by 0.02 eV in PBEsol. Its other charges were started only there, and on another site its levels may differ.", "VASP then ran HSE06 on three of the defect's structures and on the perfect cell, with the atoms held. Those are the states that were stable in r²SCAN or might become so, and the hybrid hasn't tested any other charge. The valence-band top is the perfect cell's highest level, moved by r²SCAN's step from its k-point to the true top, and the gap of 1.2 eV is HSE06's by our DFT code. These values leave out spin–orbit coupling, which narrows the ground state's gap by 0.02 eV.", "As the Fermi level rises through the gap, the defect's charge goes from +1 to 0. (+1/0) lies 0.61 eV above the valence-band top and 0.64 eV below the conduction-band bottom. No negative state was found to be stable in the gap (though the crossing (0/−1) lies only 0.06 eV inside the conduction band).", "Counting from the valence-band top, the study from r²SCAN+rVV10's energies, in the same gap, has (+1/0) at 0.78 eV; (0/−1) at 1.22 eV.", "At a charge of +1, it has 3 Mo at 2.25 Å, where Te had 3 Mo at 2.72 Å, and lies 0.7 Å off the site. At a charge of 0, with one unpaired electron and 62% of the atoms' spin on one Mo, it has 3 Mo at 2.18 to 2.87 Å, where Te had 3 Mo at 2.72 Å, and lies 0.7 Å off the site."]}, "run_times": {"this_property": ["Our DFT code, r²SCAN single point, 2 runs (3 atoms): 6 s (196 k-points) and 7 s (578 k-points) on 4 vCPUs (AMD EPYC).", "Our DFT code, r²SCAN single point with band energies, 3 runs (3 atoms): from 7 s (196 k-points, bands at 95 k-points) to 7 s (256 k-points, bands at 4 k-points) on 4 vCPUs (AMD EPYC), summing to 21 s.", "Our DFT code, HSE06 single point with band energies (3 atoms, 256 k-points, bands at 4 k-points): 49 s on 16 vCPUs (AMD EPYC).", "Our DFT code, r²SCAN DFPT Γ-point phonons, permittivity and Born charges with their ground state (3 atoms, 338 k-points, further k-points of its own for the field's response): 42 s on 4 vCPUs (AMD EPYC).", "pydefect, finite-size charge corrections, 11 runs: 2 to 4 s each on 4 vCPUs, summing to 27 s.", "Its runs, timed or not, include those on the perfect crystal, and the semilocal search for the defect's structures."]}}